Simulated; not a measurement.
{"formula": "Ag2MgGeSe4", "space_group": "I-4", "property": "surface energy and band edges", "of": {"face": "(1 1 2)", "terminations": ["half a plane of Se, with 3 Se at 0.23 Å beneath it as cut", "half a plane of Se, with Ag2MgGe at 2.37 Å beneath it as cut"]}, "method": {"name": "r²SCAN+rVV10 on a slab", "program": "dft"}, "notes": ["The cut leaves half of one plane on each side, and a face that ends in a whole plane can have very different values.", "The cut breaks 5.0 Ag–Se (2.62 to 2.67 Å), 2.5 Mg–Se (2.56 Å) and 0.8 Ge–Se (2.37 Å) bonds per nm², for the two new faces together.", "The slab's two sides differ, so its energy and stress are their means, and any pair of numbers is in the order of the terminations.", "The slab is bare and stoichiometric. A learned potential (PET-OMat) chose its cut.", "The remaining notes are on the crystal's structure and ground state.", "r²SCAN+rVV10 puts Cu's and Ag's filled d levels too high, so such a compound's gap is typically 0.6 to 1.1 eV too narrow, and can close."], "caution": "Some of these results are doubtful; see the notes after them.", "structure": {"cell": {"a": 5.997, "c": 11.311}, "sites": [["Ag", "2a", 0, 0, 0], ["Ag", "2c", 0, 0.5, 0.25], ["Mg", "2b", 0, 0, 0.5], ["Ge", "2d", 0, 0.5, 0.75], ["Se", "8g", 0.2252, 0.2665, 0.63]], "relaxed_in": "r²SCAN+rVV10", "starting_structure": "a calculated one from the Alexandria database", "slab": {"atoms": 96, "thickness_A": 20.4, "surface_cell": {"a": 8.48, "b": 14.14, "gamma": 90.0}}}, "values": {"mean_surface_energy_J_per_m2": null, "ionisation_energy_eV": null, "electron_affinity_eV": null}, "ground_state": {"method": "r²SCAN+rVV10", "program": "dft", "energy_above_hull_meV_per_atom": 29, "magnetic_order": "none"}, "notes_on_the_results": {"notes": ["As cut, the slab has an electric field inside, from a polar cut or from charge that passes between its sides, and it wasn't relaxed. Another termination of this face needn't have one. Such a field tilts a slab's levels, and makes its energy depend on its thickness. So its figures are unreliable, and none is given as a value."], "on_the_method": {"known_error": "None applies, since it gives no value."}}, "run_times": {"this_property": ["The learned potential PET-OMat, first guess at the structure, which DFT may not use (8 atoms): 7 s on 4 vCPUs (AMD EPYC).", "The learned potential PET-OMat, screening and relaxations of candidate slabs, 5 runs (at most 128 atoms): from 73 s (1 face) to 7.9 min (14 faces) on 16 vCPUs (AMD EPYC), summing to 14 min.", "r²SCAN+rVV10 single point, 35 runs: from 12 s (16 atoms, 96 k-points) to 7.4 min (96 atoms, 28 k-points, cell with vacuum) on 16 vCPUs (AMD EPYC), summing to 61 min.", "r²SCAN+rVV10 single point, 6 runs: from 17 s (8 atoms, 128 k-points) to 49 s (16 atoms, 80 k-points) on 4 vCPUs (AMD EPYC), summing to 2.9 min.", "r²SCAN+rVV10 relaxation in a fixed cell, 7 runs (cell with vacuum): from 55 s (32 atoms, 8 k-points, 7 steps) to 4.6 min (80 atoms, 6 k-points, 9 steps) on 16 vCPUs (AMD EPYC), summing to 16 min.", "r²SCAN+rVV10 single point with band energies, 3 runs (cell with vacuum): from 1.9 min (48 atoms, 16 k-points, bands at 20 k-points) to 4.1 min (80 atoms, 12 k-points, bands at 14 k-points) on 16 vCPUs (AMD EPYC), summing to 8.0 min.", "r²SCAN+rVV10 single point with band energies, 2 runs (8 atoms, bands at 1 k-point): 9 s (75 k-points) and 11 s (5×5×5 k-mesh) on 4 vCPUs (AMD EPYC).", "HSE06 single point with band energies (8 atoms, 75 k-points, bands at 2 k-points): 35 s on 16 vCPUs (AMD EPYC).", "HSE06 single point (32 atoms, 6 k-points, cell with vacuum): 17 min on 16 vCPUs (AMD EPYC).", "Together these used 31 vCPU-hours.", "These runs were for 9 cuts of its faces together."]}}